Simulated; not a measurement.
{"subject": "Diffusion of one Mn adatom on graphene under 1.5% of biaxial tension", "series": ["Adatoms on graphene under 1.5% of biaxial tension, in which the adatom changes", "Mn adatoms on graphene, under strain, in which the biaxial strain changes"], "substrate": "The cell has C₅₀ and one adatom, in 12.46 × 12.46 Å at 60°, and is 15.5 Å high. The sheet is free-standing, with no atom held, and its unstrained r²SCAN+rVV10 lattice constant is 2.455 Å. The clean slab was relaxed in each semilocal method, also from one random shake, which found nothing lower by over 0.02 eV.", "method": {"r²SCAN+rVV10": "Plane-wave PAW in the DFT code, with a cutoff of 510 eV (the middle of a smooth one), 4 × 4 k-points centred on Γ, Gaussian smearing of 0.05 eV extrapolated to zero, and a dipole correction. Spin is collinear, with a free moment. Each site and saddle is converged to 0.03 eV/Å on DFT's own forces, and each saddle's DFT curvature along its path is negative or nearly zero, unless a doubt says otherwise. Forces had an SCF tolerance of 1e-6 eV an atom, which is looser than the default. Each energy had the default, and the program's search for lower electronic states.", "rev-vdW-DF2": "Converged in the same way at its own lattice constant (+0.4%), with a cutoff of 420 eV. r²SCAN+rVV10's points didn't give its barriers, so it had a search of its own, from those paths.", "PBEsol": "Converged in the same way at its own lattice constant (+0.2%), with a cutoff of 420 eV. Its points began at r²SCAN+rVV10's, and it had no search of its own for other sites or paths.", "search": "The learned potential PET-OMat-S v1.0.0, corrected to this case's 16 r²SCAN+rVV10 points, proposed the structures. From 4 unlike places it found 1 site and traced 1 path between sites. Exchange with the surface's atoms isn't covered. Every energy here is DFT's, but which sites a saddle joins, and the stability of each point in other directions, rest on that corrected potential.", "left_out": "The energies have no zero-point or thermal part, and no spin–orbit coupling. The cell is neutral, and the surface has no defects but those named."}, "known_errors": ["Against 87 measured barriers on flat faces, mostly of metals, r²SCAN+rVV10's median error is 26% (0.08 eV), more often too high than too low, which misses our mark of 20%. Between cases that share an adatom or a substrate and differ by over 0.1 eV, it has the right order in 169 of 186 pairs, with a mean error of 47% of the mean difference. The measurements have errors too, and those of different laboratories sometimes differ severalfold. Only 9 of them aren't on metals (Ge(001), Si(001), TiO2(110), graphene), and there the median error is 31% (0.09 eV), or 26% in PBEsol.", "Against 26 measured adsorption energies of metal atoms, nearly all on metals, r²SCAN+rVV10's median error is 26% (0.53 eV; always guessing the measured median gives 15%), and it binds too strongly in 21. That misses our mark of 10%.", "A harder search from other starts, begun on another potential, was made for 10 random cases of this sort. It changed 1 of 8 barriers by over 0.03 eV (+0.03 eV), and 1 more had a value in only one of the searches. Rearranged structures are only met by chance, and it met one over 0.1 eV below the usual search's lowest in none of those cases. In one its lowest site was 0.4 eV (15%) higher.", "In 5 random cases on sheets, a wider cell changed barriers by a mean of 0.01 eV (2% of their mean size) and at most 0.02 eV, and adsorption energies by a mean of 0.03 eV (1% of their mean size) and at most 0.08 eV. In 1 case the larger cell gave no barrier."], "meanings": "An adsorption energy is from the clean slab and the free atom, and is negative where the atom binds. A barrier for hopping is the highest saddle on the lowest route that was found from the adatom's lowest site to a copy of it, less that site's energy. A structure counts as rearranged, and not as a site, if an atom of the slab has left its place, or if the adatom lies over 2 Å below where it would touch the slab from above (by covalent radii).", "energies_eV": {"barrier for hopping, in the easiest direction": {"r²SCAN+rVV10": 0.127, "rev-vdW-DF2": 0.054}, "adsorption energy": {"r²SCAN+rVV10": -0.529, "rev-vdW-DF2": -0.296}}, "agreement_between_methods": ["The barrier for hopping spans 0.073 eV among these 3 methods, or 72% of their mean size.", "The adsorption energy spans 0.294 eV among these 3 methods, or 62% of their mean size.", "They agree on the sign of each energy that more than one of them gives."], "rates_per_second": {"about": "At 25, 100, 250 and 400 °C, for crossing one copy of that saddle from the site that its barrier counts from, by transition-state theory with no tunnelling or recrossing. Every method takes r²SCAN+rVV10's prefactors, which treat the adatom alone, on a held slab, as a quantum harmonic oscillator. The prefactors haven't been checked against measurements, and an error of 0.1 eV in a barrier changes a rate 49-fold at 25 °C and 5.6-fold at 400 °C.", "hopping, in the easiest direction": {"prefactor": "3.6e12, 3.6e12, 3.6e12, 3.6e12 (from vibrations of 1.7, 1.8 and 4.9 THz at the site, and 0.8 and 5.2 THz across the saddle)", "note": "The barrier is under 3 kT from 25 °C in rev-vdW-DF2, and from 250 °C in r²SCAN+rVV10 and PBEsol. The motion is then no longer by separate hops, and the rate is only a scale.", "r²SCAN+rVV10": "2.6e10, 7.0e10, 2.2e11, 4.1e11", "rev-vdW-DF2": "4.5e11, 6.8e11, 1.1e12, 1.4e12", "PBEsol": "3.2e10, 8.2e10, 2.4e11, 4.4e11", "fastest_over_slowest": "17, 9.7, 5, 3.5"}}, "routes_in_r²SCAN+rVV10": {"barrier for hopping, in the easiest direction": "Routes of this height span the whole plane. On the corrected potential one of them has 1 move, of 2.5 Å, and advances by (1.2, 2.2) Å."}, "sites_and_saddles_in_r²SCAN+rVV10": {"lowest site": {"place": "a hexagon's centre", "nearest_neighbours_A": "2 C at 2.50, 4 C at 2.51", "height_over_the_clean_slab's_outermost_atom_A": 2.03, "most_displaced_atom_of_the_slab": "C, by 0.02 Å", "adatom's_Bader_charge_e": 0.67, "adatom's_Hirshfeld_moment_muB": 5.51, "cell's_moment_muB": 5.75, "change_in_the_work_function_eV": -0.81, "atoms_around_the_adatom_A": "Mn 0.00 0.00 0.00; C 1.25 0.72 -2.04; C 1.25 -0.73 -2.04; C 0.00 1.45 -2.04; C -1.26 0.72 -2.04; C 0.00 -1.45 -2.04; C -1.26 -0.73 -2.04; C 2.50 1.44 -2.03; C 2.50 -1.45 -2.03; C 0.00 2.89 -2.03; C -2.50 1.44 -2.03; C 0.00 -2.89 -2.03; C -2.50 -1.45 -2.03"}, "saddle of the hop": {"energy_over_the_lowest_site_eV": 0.127, "place": "a bond's middle", "nearest_neighbours_A": "1 C at 2.29, 1 C at 2.31", "height_over_the_clean_slab's_outermost_atom_A": 2.16, "most_displaced_atom_of_the_slab": "C, by 0.02 Å", "adatom's_Bader_charge_e": 0.65, "adatom's_Hirshfeld_moment_muB": 5.51, "cell's_moment_muB": 5.75, "change_in_the_work_function_eV": -0.86, "adatom's_rough_share_of_the_motion_along_the_path": 0.98, "atoms_around_the_adatom_A": "Mn 0.00 0.00 0.00; C -0.61 0.35 -2.18; C 0.65 -0.38 -2.18; C -1.86 -0.38 -2.17; C -0.60 1.80 -2.17; C 0.65 -1.82 -2.17; C 1.90 0.35 -2.17; C -1.85 -1.82 -2.17; C 0.65 2.51 -2.17; C -0.60 -2.54 -2.17; C 1.90 1.79 -2.17; C -3.10 0.35 -2.17; C -1.85 2.51 -2.17; C 1.89 -2.54 -2.17; C 3.14 -0.37 -2.17; C -3.10 1.79 -2.17"}}, "in_the_other_searches": {"rev-vdW-DF2": {"lowest site": {"place": "a hexagon's centre", "nearest_neighbours_A": "2 C at 2.52, 4 C at 2.53", "size_of_the_adatom's_moment_muB": 5.32}, "saddle of the easiest hop": {"place": "0.3 Å from the site above C", "nearest_neighbours_A": "1 C at 2.23, 1 C at 2.58, 1 C at 2.59", "size_of_the_adatom's_moment_muB": 5.24}}}, "clean_surface": {"work_function_eV": {"r²SCAN+rVV10": 4.4, "rev-vdW-DF2": 4.52, "PBEsol": 4.44}}, "free_atom": {"moment_muB": {"r²SCAN+rVV10": 5.0, "rev-vdW-DF2": 5.0, "PBEsol": 5.0}}, "run_times": ["r²SCAN+rVV10 scan of a sheet's lattice constant in the DFT code (2 atoms): 6 s on 8 vCPUs (AMD EPYC).", "r²SCAN+rVV10 relaxation of a clean slab (50 atoms): 68 s on 16 vCPUs (AMD EPYC).", "search for sites and paths on the learned potential PET-OMat-S v1.0.0 (51 atoms): 41 s on 8 vCPUs (AMD EPYC).", "r²SCAN+rVV10 single points that steer the search in the DFT code, 2 runs (51 atoms): 16 to 26 s each on one H100.", "search for sites and paths on the learned potential PET-OMat-S v1.0.0, corrected to the DFT points so far, 5 runs (51 atoms): 71 to 140 s each on 8 vCPUs (AMD EPYC, Intel Xeon).", "r²SCAN+rVV10 points that settle a minimum, and its search for lower states, in the DFT code (51 atoms): 33 s on one H100.", "r²SCAN+rVV10 points that settle a saddle, and its search for lower states, in the DFT code, 2 runs (51 atoms): 49 to 57 s each on one H100.", "r²SCAN+rVV10 single point of a clean slab, with the search for lower states, in the DFT code (50 atoms): 154 s on 16 vCPUs (Intel Xeon).", "r²SCAN+rVV10 states of a free atom in the DFT code (1 atoms): 39 s on 8 vCPUs (AMD EPYC).", "r²SCAN+rVV10 single points for the adatom's vibrations in the DFT code, 2 runs (51 atoms): 20 to 26 s each on one H100.", "rev-vdW-DF2 scan of a sheet's lattice constant in the DFT code (2 atoms): 8 s on 8 vCPUs (AMD EPYC).", "rev-vdW-DF2 relaxation of a clean slab, 2 runs (50 atoms): 16 to 92 s each on 16 vCPUs (AMD EPYC, AMD EPYC 9755).", "rev-vdW-DF2 single point of a clean slab, with the search for lower states, in the DFT code (50 atoms): 80 s on 16 vCPUs (AMD EPYC 9755).", "rev-vdW-DF2 states of a free atom in the DFT code (1 atoms): 22 s on 8 vCPUs (AMD EPYC).", "rev-vdW-DF2 points that settle a minimum, and its search for lower states, in the DFT code, 2 runs (51 atoms): 28 to 35 s each on one H100.", "rev-vdW-DF2 points that settle a saddle, and its search for lower states, in the DFT code, 2 runs (51 atoms): 85 to 91 s each on one H100.", "PBEsol scan of a sheet's lattice constant in the DFT code (2 atoms): 5 s on 8 vCPUs (AMD EPYC).", "PBEsol relaxation of a clean slab, 2 runs (50 atoms): 7 to 94 s each on 16 vCPUs (AMD EPYC, AMD EPYC 9755).", "PBEsol single point of a clean slab, with the search for lower states, in the DFT code (50 atoms): 57 s on 16 vCPUs (AMD EPYC 9755).", "PBEsol states of a free atom in the DFT code (1 atoms): 10 s on 8 vCPUs (AMD EPYC).", "PBEsol points that settle a minimum, and its search for lower states, in the DFT code (51 atoms): 24 s on one H100.", "PBEsol points that settle a saddle, and its search for lower states, in the DFT code (51 atoms): 28 s on one H100."]}